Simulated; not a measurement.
{"formula": "EuMnO3", "space_group": "Pnma", "property": "the elastic constants, and the bulk, shear and Young's moduli, in a hybrid", "method": {"name": "small strains in a hybrid, starting from the crystal as relaxed in r²SCAN0", "program": "dft", "run_in": "r²SCAN0", "as_run": ["The DFT code strained the relaxed crystal in r²SCAN0. Its stresses aren't corrected for its coarse k-mesh, since we make no such correction for a magnetic insulator."], "by_quantity": ["bulk modulus: r²SCAN0, Hill's mean"], "in_general": "The crystal is strained slightly along each independent direction, in the hybrid that relaxed it and its own magnetic order. Each cell's atoms are relaxed on a coarse k-mesh, and r²SCAN's change of stress on a fine one corrects for that, except in a magnetic or correlated insulator, or where a strain nearly closes r²SCAN's gap. The moduli are Hill's means at 0 K. The DFT code relaxes the crystal and each strained cell's atoms, and gives the stresses. Our own scripts combine them and fit the constants."}, "notes": ["The DFT code strained the relaxed crystal in r²SCAN0. Its stresses aren't corrected for its coarse k-mesh, since we make no such correction for a magnetic insulator."], "values": {"bulk_modulus_in_GPa": 172, "shear_modulus_in_GPa": 84, "Young's_modulus_in_GPa": 216}, "structure": {"cell": {"a": 5.845, "b": 7.405, "c": 5.341}, "sites": [["Eu", "4c", 0.0755, 0.25, 0.4887], ["Mn", "4a", 0, 0, 0], ["O", "4c", 0.4687, 0.25, 0.5983], ["O", "8d", 0.1721, 0.5468, 0.707]], "relaxed_in": "r²SCAN0", "starting_structure": "a measured one from the Crystallography Open Database"}, "notes_on_the_results": {"notes": ["Elastic constants in GPa (atoms relaxed under strains of about 1%, x along a and y in the plane of a and b): C₁₁ = 205, C₁₂ = 145, C₁₃ = 106, C₂₂ = 339, C₂₃ = 138, C₃₃ = 280, C₄₄ = 106, C₅₅ = 81.7, C₆₆ = 99.2.", "A polycrystal, by Hill's mean: bulk modulus 172 GPa, shear modulus 83.7 GPa, Young's modulus 216 GPa, Poisson's ratio 0.29."]}, "run_times": {"this_calculation": ["r²SCAN0 relaxation in a fixed cell for the elastic constants, 7 runs (20 atoms, 64 k-points, spin-polarised): from 3.2 min (4 steps) to 8.9 min (5 steps) on 16 vCPUs, summing to 36 min."]}}